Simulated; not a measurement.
{"step": "NiI2* → NiI* + I*", "face": "NiAl(110)", "about": "Part of a network of reactions for the thermal atomic layer deposition of NiAl on itself. The slab was cut from the crystal at rev-vdW-DF2's lattice (a = 2.881 Å), and is 6.2 Å thick, with its lowest 50% of atoms held and Al and Ni outermost. In rev-vdW-DF2 it had the lowest surface energy of 8 endings of 5 low-index faces that aren't polar, each in its smallest cell, at chemical potentials midway between those of the film's equilibria with its two neighbouring solids. In rev-vdW-DF2's tests of this slab with Cl, CO and an adatom, a finer k-mesh than the energies' moved an energy of adsorption by up to 0.02 eV (1.2%), a wider cell (where the site was the same) by 0.01 eV (1.1%), and more held layers by 0.04 eV (2.9%), where the percentages are of those energies' mean size.", "method": "Plane-wave PAW DFT in our DFT code. rev-vdW-DF2 made the structures and vibrations, from starts that learned potentials proposed, and r²SCAN+rVV10, optB88-vdW and RPBE are single points on those structures. optB88-vdW is close kin to rev-vdW-DF2, so their agreement shows little, and RPBE has no dispersion, so it binds large fragments too weakly. A star marks what is adsorbed. Each fragment is alone in its cell on a clean face, where a film that grows is crowded and rough. Energies are electronic, with no zero-point energy unless they say so. The slab is Al32Ni32, with its lowest 32 atoms held, in a cell of 0.94 nm² by 22.5 Å, with a dipole correction. Its k-mesh is 2×2 shifted for structures and 3×3 for energies, which are extrapolated from a Gaussian smearing of 0.2 eV. Each energy had a search for lower electronic states. rev-vdW-DF2's also tested for a magnet, and the other methods have spin only where it found one. Wavenumbers are with the slab held still, so by the reduced mass the stretch of a bond to one of its atoms is too low, by up to about half where that atom is much the lighter. Reactants and products are each at their lowest found, and apart, from runs that aren't among those timed here. Atoms count as bonded within 1.22 times the sum of their covalent radii plus 0.1 Å, and hollows of different stacking aren't told apart.", "search": "The learned potential PET-MAD began 18 scans and 40 guesses with the bonds half made, and refined the lowest, which it also tried at 24 other places. Another learned potential climbed from 32 copies of the lowest tops. DFT tried 4 of the lowest paths, and a lower one may exist. Moves between sites and conformers are taken to be faster than the step. One calculator jumped between all these structures, which is the likely cause of any warning on its trajectory's energy.", "known_errors": ["Against 15 barriers of small molecules on Ru, Rh, Ir and NiAl, derived from measurements (three are those of functionals that match molecular beams, one of them RPBE), the mean absolute error was 0.41 eV (46% of the mean size) in rev-vdW-DF2, 0.50 (55%) in r²SCAN+rVV10, 0.35 (39%) in optB88-vdW and 0.16 (18%) in RPBE. On average rev-vdW-DF2 put the 7 from the gas 0.56 eV (77%) too low, the 5 splittings on the surface 0.29 eV (31%) too low and the 3 recombinations 0.28 eV (22%) too high. In rev-vdW-DF2, 29 differences between them of over 0.2 eV (0.87 on average) were 58% off, and 86% had the right sign. So rev-vdW-DF2 missed our pass mark (0.2 eV and 25%, with differences under 50% off and 85% right in sign). RPBE met it. Trends between faces are barely tested. No measured case had a halogen, a precursor or a large ligand, or was on Mo or a silicide.", "In all 26 whole reactions that were checked against tabulated enthalpies (of metal halides, carbonyls and RuO₄), all four methods put the way from the gaseous precursor to the film too far uphill, by a mean 1.6 to 1.9 eV a molecule (47% to 57% of the mean size). Their spread doesn't show this error, and how it's shared among the steps is unknown.", "A random 162 steps were searched again on PET-MAD alone, about three times as hard and from another seed. In rev-vdW-DF2 its top was over 0.1 eV lower (about 14% of a typical barrier) in 24, and that much higher in 11. Only 10 of the lower ones were converged saddles that lead to the products, and those were at most 0.5 eV lower.", "As a test of the program alone, VASP made r²SCAN+rVV10 single points on the same structures for 1099 steps of smaller fragments without spin. Its barriers differed from our DFT code's by a mean 0.004 eV (0.6% of their mean size), and by at most 0.03."], "outcome": "The top is a saddle that was converged on DFT's forces, with a negative curvature along its mode. DFT relaxations from its two sides gave the structures before and after it. Those could stop at 0.05 eV/Å, so either may be a shelf and no true minimum.", "top_above_the_reactants_eV": {"rev-vdW-DF2": 0.41, "r²SCAN+rVV10": 0.44, "optB88-vdW": 0.42, "RPBE": 0.47, "range": "0.06 eV, 14% of their mean size (0.03 eV without RPBE)"}, "reaction_energy_eV": {"rev-vdW-DF2": 0.27, "r²SCAN+rVV10": 0.25, "optB88-vdW": 0.29, "RPBE": 0.28, "range": "0.04 eV, 15% of their mean size (0.04 eV without RPBE)", "signs": "agree"}, "rates": {"about": "By transition-state theory, at kT/h over the highest in free energy of the top and the two sides, with no tunnelling, diffusion or count of equivalent paths. Where two fragments meet, a constant is per site, and is to be multiplied by both coverages. The adsorbate's atoms vibrate harmonically on a rigid slab, with imaginary modes and those under 50 cm⁻¹ raised to that, which understates the entropy of what is loosely bound.", "°C": [200, 300, 400], "forward": {"rev-vdW-DF2_zero_point_change_to_the_top_eV": -0.01, "rev-vdW-DF2_prefactor_over_the_top_at_300_°C_per_s": "3.5e+12", "log10_rate_constant_per_s": {"rev-vdW-DF2": [8.3, 9.1, 9.6], "r²SCAN+rVV10": [8.0, 8.8, 9.4], "optB88-vdW": [8.2, 9.0, 9.5], "RPBE": [7.6, 8.5, 9.1], "range": [0.7, 0.6, 0.5], "range_without_RPBE": [0.3, 0.3, 0.2]}}, "backward": {"rev-vdW-DF2_zero_point_change_to_the_top_eV": -0.01, "rev-vdW-DF2_prefactor_over_the_top_at_300_°C_per_s": "2.0e+12", "log10_rate_constant_per_s": {"rev-vdW-DF2": [10.9, 11.1, 11.3], "r²SCAN+rVV10": [10.4, 10.7, 11.0], "optB88-vdW": [11.0, 11.2, 11.4], "RPBE": [10.4, 10.7, 11.0], "range": [0.6, 0.5, 0.4], "range_without_RPBE": [0.6, 0.5, 0.4]}}}, "in_rev-vdW-DF2": {"apart": {"NiI2*": "Ni to 2 Al and 2 Ni; I to 1 Ni (×2)", "NiI*": "Ni to 2 Al and 1 Ni; I to 1 Ni", "I*": "I to 2 Al and 2 Ni"}, "along_the_path": {"before": {"eV_against_the_top_on_the_structures_mesh": -0.33, "parting_Ni1–I3_Å": 2.48, "bonded": "Ni to 2 Al and 2 Ni; I to 1 Al and 1 Ni (×2)"}, "top": {"eV_against_the_top_on_the_structures_mesh": 0.0, "parting_Ni1–I3_Å": 3.15, "bonded": "Ni to 2 Al and 2 Ni; I to 1 Al and 1 Ni (×2)"}, "after": {"eV_against_the_top_on_the_structures_mesh": -0.18, "parting_Ni1–I3_Å": 4.06, "bonded": "Ni to 2 Al and 2 Ni; I to 1 Al; I to 2 Al and 2 Ni"}}, "at_the_top": {"bonds_to_the_slab_Å": {"Ni1–Ni(s)": [2.33, 2.4], "Ni1–Al(s)": [2.44, 2.44], "I2–Ni(s)": [2.71], "I2–Al(s)": [3.06], "I3–Al(s)": [2.76], "I3–Ni(s)": [2.78]}, "own_bonds_Å": {"Ni1–I2": 2.53}, "bader_charge_e": -1.27, "bader_charges_e": {"Ni1": -0.49, "I2": -0.32, "I3": -0.46}, "work_function_eV": {"clean": 4.89, "with_it": 4.77}, "d_band_centre_of_the_bonded_atoms_when_clean_eV": -1.53, "largest_move_of_a_slab_atom_Å": 0.28, "wavenumbers_cm-1": "19i 26 28 50 88 100 116 179 209", "structure_Å": "Ni1 0.00 0.00 1.48; I2 -1.73 -1.52 2.51; I3 2.79 -1.14 2.39; Al(s) -1.63 1.11 0.05; Al(s) 1.49 -1.19 -0.04; Ni(s) 0.92 1.31 -0.22; Ni(s) -1.04 -1.47 -0.11; Al(s) -3.48 -1.24 0.01; Ni(s) 4.04 -1.24 -0.08"}}, "run_times": ["a search for a fragment's poses with the learned potential PET-MAD (67 atoms): 342 s on 16 vCPUs (AMD EPYC).", "a search for a step's saddles with the learned potential PET-MAD (67 atoms): 679 s on 16 vCPUs (AMD EPYC).", "rev-vdW-DF2 search for a saddle and its ends in our DFT code, with the learned potential PET-MAD choosing the steps, 2 runs (67 atoms): 433 to 634 s each on 16 vCPUs (AMD EPYC).", "rev-vdW-DF2 relaxation of a slab in our DFT code (64 atoms): 23 s on 16 vCPUs (AMD EPYC).", "rev-vdW-DF2 single point on a slab in our DFT code, with a search for lower electronic states, 3 runs (64 to 67 atoms): 11 to 280 s each on 16 vCPUs (AMD EPYC).", "r²SCAN+rVV10 single point on a slab in our DFT code, with a search for lower electronic states, 2 runs (64 to 67 atoms): 71 to 119 s each on 16 vCPUs (AMD EPYC).", "optB88-vdW single point on a slab in our DFT code, with a search for lower electronic states, 2 runs (64 to 67 atoms): 18 to 38 s each on 16 vCPUs (AMD EPYC).", "RPBE single point on a slab in our DFT code, with a search for lower electronic states, 2 runs (64 to 67 atoms): 17 to 30 s each on 16 vCPUs (AMD EPYC).", "searches for saddles and their ends with a learned potential, and not DFT (67 atoms): 18 s on one shared H100.", "rev-vdW-DF2 force constants of an adsorbate by finite differences in our DFT code (67 atoms): 232 s on 16 vCPUs (AMD EPYC)."]}